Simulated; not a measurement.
{"formula": "LaPSe4", "space_group": "P2_1/m", "property": "phonon spectrum", "method": {"name": "harmonic phonons by finite displacements in r²SCAN+rVV10", "program": "Our DFT code for the forces and phonopy 4.13 for the interpolation, with our own scripts for the force constants and sums", "known_error": "In our tests of r²SCAN, 11 of 136 crystals with a measured structure had an imaginary mode, and in 7 crystals whose lowest mode was at 20i to 73i cm⁻¹, VASP's lay within 9 cm⁻¹ of it."}, "notes": ["The force constants are from frozen waves at 8 distinct wavevectors, on a superlattice that is at least 13 Å across.", "The LO–TO splitting is from Born charges and ε∞ found by perturbation theory in our DFT code with r²SCAN.", "The optical frequencies at Γ are without the shift of the longitudinal modes.", "The zone's boundary is listed only where a wave doubles the cell.", "The dispersion's lines are in the reciprocal axes of the conventional cell, and run from Γ up to the wave that doubles the primitive cell. A point with * is interpolated, which is least sure for the lowest branches, and can make a real mode imaginary. At ζ = 0 the longitudinal modes have their shift for that direction.", "A negative frequency is an imaginary one.", "Wavevectors q are in the reciprocal axes of the conventional cell.", "The remaining notes are on the crystal's structure and ground state.", "The gap in r²SCAN+rVV10 is typically 20 to 30% too narrow, by our tests."], "caution": "Some of these results are doubtful; see the notes after them.", "structure": {"cell": {"a": 6.877, "b": 6.819, "c": 7.355, "beta": 93.87}, "sites": [["La", "2e", 0.2149, 0.25, 0.435], ["P", "2e", 0.705, 0.25, 0.2842], ["Se", "2e", 0.4435, 0.25, 0.1047], ["Se", "2e", 0.6469, 0.25, 0.5808], ["Se", "4f", 0.1039, 0.0037, 0.7639]], "relaxed_in": "r²SCAN+rVV10", "starting_structure": "a calculated one from the Open Quantum Materials Database"}, "values": {"has_imaginary_modes": true, "most_imaginary_frequency_cm-1": -32, "most_imaginary_at": "Γ", "highest_frequency_cm-1": 486, "optical_frequencies_at_gamma_cm-1": [-32, 49, 52, 57, 64, 64, 87, 89, 94, 105, 113, 115, 120, 122, 122, 126, 136, 137, 138, 156, 159, 169, 174, 175, 189, 232, 233, 414, 417, 419, 425, 465, 473], "highest_longitudinal_frequency_at_gamma_cm-1": 483, "frequencies_at_zone_boundary_cm-1": {"q = (0, 0, 1/2)": [-25, 20, 27, 34, 38, 53, 54, 58, 72, 82, 82, 93, 108, 113, 113, 120, 120, 124, 126, 132, 138, 141, 158, 159, 169, 174, 176, 192, 232, 233, 414, 417, 421, 427, 467, 478], "q = (1/2, 0, 1/2)": [-25, 21, 27, 33, 40, 51, 63, 65, 73, 84, 85, 94, 95, 98, 115, 116, 121, 130, 134, 137, 139, 152, 162, 163, 164, 168, 184, 194, 232, 233, 415, 418, 420, 430, 470, 486], "q = (1/2, 0, 0)": [-24, 22, 34, 34, 36, 55, 61, 75, 76, 77, 84, 90, 93, 95, 113, 117, 121, 128, 136, 137, 141, 154, 162, 163, 168, 170, 182, 192, 232, 233, 411, 417, 425, 428, 476, 485], "q = (0, 1/2, 0)": [31, 31, 35, 35, 54, 54, 61, 61, 80, 80, 89, 89, 111, 111, 119, 119, 133, 133, 137, 137, 151, 151, 154, 154, 166, 166, 175, 175, 230, 230, 414, 414, 426, 426, 464, 464], "q = (1/2, 1/2, 0)": [31, 31, 48, 48, 54, 54, 63, 63, 68, 68, 93, 93, 100, 100, 123, 123, 136, 136, 145, 145, 151, 151, 155, 155, 165, 165, 179, 179, 230, 230, 417, 417, 422, 422, 470, 470], "q = (1/2, 1/2, 1/2)": [32, 32, 43, 43, 55, 55, 62, 62, 72, 72, 93, 93, 99, 99, 122, 122, 137, 137, 145, 145, 149, 149, 156, 156, 163, 163, 180, 180, 230, 230, 417, 417, 422, 422, 470, 470], "q = (0, 1/2, 1/2)": [36, 36, 38, 38, 52, 52, 58, 58, 81, 81, 89, 89, 110, 110, 120, 120, 132, 132, 138, 138, 149, 149, 155, 155, 166, 166, 176, 176, 230, 230, 415, 415, 424, 424, 466, 466]}, "dispersion_cm-1": {"(ζ, 0, 0)": {"ζ = 0": [-32, 0, 0, 0, 49, 52, 57, 64, 64, 87, 89, 94, 106, 113, 116, 120, 122, 125, 136, 137, 138, 139, 158, 159, 169, 174, 184, 198, 232, 233, 414, 417, 419, 427, 473, 481], "ζ = 1/4*": [-28, 14, 19, 32, 39, 55, 60, 63, 68, 85, 85, 94, 103, 106, 113, 118, 121, 123, 135, 138, 139, 148, 158, 161, 169, 176, 179, 195, 232, 233, 412, 418, 422, 427, 474, 483], "ζ = 1/2": [-24, 22, 34, 34, 36, 55, 61, 75, 76, 77, 84, 90, 93, 95, 113, 117, 121, 128, 136, 137, 141, 154, 162, 163, 168, 170, 182, 192, 232, 233, 411, 417, 425, 428, 476, 485]}, "(0, ζ, 0)": {"ζ = 0": [0, 0, 0, 21, 49, 54, 57, 64, 64, 87, 89, 94, 105, 115, 115, 122, 122, 125, 132, 136, 138, 142, 156, 159, 169, 174, 175, 189, 232, 233, 417, 419, 425, 428, 465, 473], "ζ = 1/4*": [12, 18, 32, 38, 48, 55, 60, 65, 68, 85, 87, 95, 108, 114, 117, 121, 121, 128, 136, 138, 144, 147, 155, 158, 168, 172, 172, 184, 231, 231, 416, 416, 425, 428, 464, 469], "ζ = 1/2": [31, 31, 35, 35, 54, 54, 61, 61, 80, 80, 89, 89, 111, 111, 119, 119, 133, 133, 137, 137, 151, 151, 154, 154, 166, 166, 175, 175, 230, 230, 414, 414, 426, 426, 464, 464]}, "(0, 0, ζ)": {"ζ = 0": [-32, 0, 0, 0, 49, 52, 57, 64, 64, 87, 89, 94, 106, 113, 117, 120, 122, 122, 125, 136, 137, 138, 156, 159, 169, 174, 177, 193, 232, 233, 414, 417, 419, 428, 470, 473], "ζ = 1/4*": [-28, 12, 18, 22, 42, 55, 56, 62, 67, 85, 86, 93, 107, 113, 115, 120, 121, 123, 126, 133, 138, 140, 157, 159, 168, 175, 176, 193, 232, 233, 414, 417, 420, 428, 468, 476], "ζ = 1/2": [-25, 20, 27, 34, 38, 53, 54, 58, 72, 82, 82, 93, 108, 113, 113, 120, 120, 124, 126, 132, 138, 141, 158, 159, 169, 174, 176, 192, 232, 233, 414, 417, 421, 427, 467, 478]}}, "density_of_states": {"bin_width_cm-1": 25, "percent_of_modes": [3, 9, 12, 10, 12, 14, 13, 5, 0, 6, 0, 0, 0, 0, 0, 0, 9, 2, 4, 1], "percent_imaginary": 0.8}, "mean_frequency_cm-1": null, "zero_point_energy_meV_per_atom": null, "vibrational_entropy_J_per_K_mol_atoms": null, "isochoric_heat_capacity_J_per_K_mol_atoms": null}, "ground_state": {"method": "r²SCAN+rVV10", "program": "our DFT code", "energy_above_hull_meV_per_atom": 37, "magnetic_order": "none"}, "notes_on_the_results": {"notes": ["There are imaginary modes at 4 of the 8 wavevectors that were calculated. The lowest calculated mode is 32i cm⁻¹ at Γ. It has 71% of its kinetic energy on Se and 28% on La. Se moves furthest. So the crystal would distort at 0 K, unless zero-point motion prevents it. Heat can make such a structure stable, which harmonic phonons can't show.", "The sums over the modes don't count as values, since they need every mode to be real. With every imaginary mode, which is 0.8% of all, taken as a real one of the same size, the sums over the zone give a mean frequency of 168 cm⁻¹, a zero-point energy of 31.2 meV per atom, and at 298 K an entropy of 38.8 and a heat capacity of 23.1 J/(K·mol of atoms). The lowest gap in the spectrum runs from 200 to 229 cm⁻¹.", "The remaining notes are on the crystal's structure and ground state.", "The crystal's relaxation began in space group P-1 with 12 atoms in the primitive cell, and ended within 0.03 Å of the higher symmetry of space group P2_1/m.", "The crystal lies 37 meV per atom above another structure of this formula, one built by analogy with a form of LaPS₄, in space group I4_1/acd."]}, "run_times": {"this_property": ["Our DFT code, r²SCAN+rVV10 single point, 96 runs: from 9 s (12 atoms, 96 k-points) to 62 s (24 atoms, 48 k-points) on 16 vCPUs, summing to 46 min.", "Our DFT code, r²SCAN DFPT permittivity and Born charges with their ground state (12 atoms, 48 k-points, further k-points of its own for the field's response): 7.1 min on 4 vCPUs (Intel Xeon 6975P-C).", "phonopy, phonon spectrum and thermal properties from given force constants (12 atoms): 5 s on 4 vCPUs (Intel Xeon).", "phonopy, phonon density of states from given force constants (12 atoms): 2 s on 4 vCPUs (Intel Xeon).", "phonopy, phonon dispersion from given force constants (12 atoms): 2 s on 4 vCPUs (Intel Xeon).", "Together these used 13 vCPU-hours."]}}